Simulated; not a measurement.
{"formula": "NiP2O7", "space_group": "P-1", "property": "band gap", "method": {"name": "HSE06, without phonons or spin–orbit coupling, but for the values that name the coupling", "program": "dft", "known_error": "In our tests on eight compounds of Cr, Fe, Co or Ni without moments, HSE06's gap was always wider than the measured one, by 0.5 to 2.3 eV, about as much as it lay above plain r²SCAN's."}, "notes": ["If this gap lies between the filled and the empty d levels of Ni, HSE06 may overstate it, since in pyrite it sets such levels over 1 eV farther apart than GW does (Zhang and Jiang, 2021, Front. Chem. 9, 747972).", "Coordinates of k are in the reciprocal axes of the conventional cell."], "caution": "The crystal's structure or ground state is in some doubt; see the notes after the results.", "structure": {"cell": {"a": 4.6, "b": 6.652, "c": 7.599, "alpha": 91.2, "beta": 92.84, "gamma": 105.18}, "sites": [["Ni", "1a", 0, 0, 0], ["Ni", "1h", 0.5, 0.5, 0.5], ["P", "2i", 0.0246, 0.6388, 0.2623], ["P", "2i", 0.3908, 0.7565, 0.8115], ["O", "2i", 0.1414, 0.329, 0.5755], ["O", "2i", 0.143, 0.8339, 0.1584], ["O", "2i", 0.197, 0.532, 0.8659], ["O", "2i", 0.1949, 0.9094, 0.8152], ["O", "2i", 0.3036, 0.5589, 0.2987], ["O", "2i", 0.3443, 0.2116, 0.0535], ["O", "2i", 0.4555, 0.74, 0.6163]], "relaxed_in": "r²SCAN+U (U = 2.4 eV on Ni)", "starting_structure": "a calculated one from the Open Quantum Materials Database"}, "values": {"band_gap_eV": 2.0, "gap_type": "indirect", "valence_top_at": "zone-boundary point k = (0, 0.5, −0.5)", "conduction_bottom_at": "Γ", "least_direct_gap_eV": 2.08, "least_direct_gap_at": "Γ", "band_gap_with_spin_orbit_eV": 1.99}, "ground_state": {"method": "r²SCAN+U", "program": "dft", "energy_above_hull_meV_per_atom": 178, "band_gap_eV": 0.88, "magnetic_order": "none", "kind_of_order_is_decided_in_this_method": false}, "notes_on_the_results": {"notes": ["The gap with spin–orbit coupling is HSE06's, less the 0.01 eV that the coupling takes from the gap in r²SCAN on this structure.", "The remaining notes are on the crystal's structure and ground state.", "A rougher run with a net moment of 2 μB held in the primitive cell lay 101 meV per atom lower, so a state with moments probably lies lower."]}, "run_times": {"this_property": ["HSE06 single point with band energies (20 atoms, 72 k-points, bands at 7 k-points): 43 s on 16 vCPUs (Intel Xeon).", "r²SCAN single point (20 atoms, 48 k-points): 11 s on 4 vCPUs (Intel Xeon).", "r²SCAN single point (20 atoms, 180 k-points): 12 s on 16 vCPUs (Intel Xeon).", "r²SCAN single point with band energies, 2 runs (20 atoms, 96 k-points): 9 s (bands at 29 k-points) and 22 s (bands at 315 k-points) on 16 vCPUs (Intel Xeon).", "r²SCAN+SOC single point with band energies (20 atoms, 72 k-points, with a search for the band edges over many further k-points): 21 s on 16 vCPUs (Intel Xeon).", "Together these used 29 vCPU-minutes.", "Of these, the runs added for a hybrid functional (methods run: HSE06) used 11 vCPU-minutes.", "Of these, the runs added for a study of the band edges with spin–orbit coupling (methods run: r²SCAN, r²SCAN+SOC) used 18 vCPU-minutes.", "A calculation may also rest on runs that weren't added for it."]}}